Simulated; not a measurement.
{"formula": "BaNb2O4", "space_group": "Pbcm", "property": "spin–orbit splittings at the band edges", "method": {"name": "r²SCAN with spin–orbit coupling", "program": "dft", "known_error": "In our tests on 11 semiconductors with no atom heavier than tellurium, r²SCAN's split-off energies were typically 5% under the measured ones (in Carrier and Wei, arXiv:cond-mat/0403409), while its gaps are usually too narrow, and its spin splittings have had only one test against measurement (Sakano et al., arXiv:1205.3005)."}, "notes": ["The bands, and so the gap, were made self-consistent with spin–orbit coupling, with no atom moved.", "The crystal has an inversion, which with time reversal keeps every level twofold, so no band's spins are split.", "Coordinates of k are in the reciprocal axes of the conventional cell."], "values": {"r²SCAN_gap_without_the_coupling_eV": 0.96, "r²SCAN_gap_with_the_coupling_eV": 0.96, "valence_top_at": "Γ", "conduction_bottom_at": "near k = (0.17, 0, 0.12)", "valence_spin_splitting_meV": 0, "valence_spin_splitting_coefficient_α_eV_Å": 0, "conduction_spin_splitting_meV": 0, "conduction_spin_splitting_coefficient_α_eV_Å": 0}, "structure": {"cell": {"a": 5.12, "b": 13.248, "c": 5.907}, "sites": [["Ba", "4d", 0.2085, 0.0038, 0.25], ["Nb", "4c", 0.3481, 0.25, 0], ["Nb", "4d", 0.1533, 0.748, 0.25], ["O", "4d", 0.4815, 0.6519, 0.25], ["O", "4d", 0.4882, 0.8451, 0.25], ["O", "8e", 0.0127, 0.1513, 0.5045]], "relaxed_in": "r²SCAN", "starting_structure": "a guess, made by putting other elements into another crystal's structure, and relaxing or resizing it with learned potentials"}, "ground_state": {"method": "r²SCAN", "program": "dft", "energy_above_hull_meV_per_atom": 44, "magnetic_order": "none"}, "notes_on_the_results": {"notes": ["Without the coupling, neither edge is a threefold level that lies clear of the other bands, so no split-off energy is given.", "The remaining notes are on the crystal's structure and ground state.", "At its size, the gap in r²SCAN is typically 20 to 40% too narrow, by our tests, and can be under half the real one."]}, "run_times": {"this_property": ["r²SCAN+SOC single point with band energies (28 atoms, 40 k-points, with a search for the band edges over many further k-points): 47 s on 16 vCPUs (AMD EPYC)."]}}